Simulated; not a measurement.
{"formula": "Sr2MnO4", "space_group": "I4/mmm", "property": "surface energy and band edges", "of": {"face": "(0 0 1)", "termination": "O, with Sr at 0.14 Å beneath it as cut"}, "method": {"name": "r²SCAN+U (U = 1.7 eV on Mn) on a slab, with HSE06 for the band edges that are marked so", "program": "dft", "known_error": "Magnets with a gap are untested, and on ten faces of other crystals ionisation energies were on average 0.8 eV too low in r²SCAN and 0.4 eV off in HSE06, and up to 1.7 and 1.1 too low. No slab in those tests had a U."}, "notes": ["The slab was started in the crystal's magnetic order, and no other was tried at the face.", "The moments are sizes, for each element's outermost atoms, however deep those lie. Each is within a sphere whose radius is about 0.4 of its atom's shortest bond, so a change in that bond at the face changes the value by that alone.", "The cut breaks 13.9 Sr–O (2.50 Å) bonds per nm², for the two new faces together.", "With a U, the d or f electrons at a face may have several states, and no other was sought.", "The slab is bare and stoichiometric. A learned potential (PET-OMat) chose its cut and starting positions, from which r²SCAN+U relaxed it, with its middle held. A reconstruction may have been missed.", "The remaining notes are on the crystal's structure and ground state.", "In our tests on oxides, the gap in r²SCAN with a U missed measured ones by 0.5 eV on average, and was about as often too wide as too narrow.", "r²SCAN+U can choose the wrong magnetic order, or give one to a crystal that really has none."], "structure": {"cell": {"a": 3.789, "c": 12.494}, "sites": [["Sr", "4e", 0, 0, 0.3557], ["Mn", "2a", 0, 0, 0], ["O", "4c", 0, 0.5, 0], ["O", "4e", 0, 0, 0.1554]], "relaxed_in": "r²SCAN+U (U = 1.7 eV on Mn)", "starting_structure": "a measured one from the Crystallography Open Database", "slab": {"atoms": 42, "thickness_A": 18.7, "surface_cell": {"a": 5.36, "b": 5.36, "gamma": 90.0}}}, "values": {"surface_energy_J_per_m2": 0.66, "ionisation_energy_eV": 3.9, "electron_affinity_eV": 2.68, "ionisation_energy_hse06_eV": 4.61, "electron_affinity_hse06_eV": 2.25, "gap_at_face_eV": 1.22, "tensile_surface_stress_averaged_over_directions_N_per_m": 1.5, "outer_atoms_move_out_from_slab_middle_A": {"O": -0.01}, "moment_within_spheres_of_topmost_atoms_μB": {"Mn": 2.55}, "their_moment_within_spheres_in_the_crystal_μB": {"Mn": 2.55}}, "ground_state": {"method": "r²SCAN+U", "program": "dft", "energy_above_hull_meV_per_atom": 0, "magnetic_order": "antiferromagnetic"}, "run_times": {"this_property": ["The learned potential PET-OMat, first guess at the structure, which DFT may not use (14 atoms): 8 s on 4 vCPUs (AMD EPYC).", "The learned potential PET-OMat, screening and relaxations of candidate slabs, 4 runs: from 54 s (at most 96 atoms, 1 face) to 4.5 min (at most 200 atoms, 4 faces) on 16 vCPUs (AMD EPYC), summing to 9.2 min.", "r²SCAN+U relaxation in a fixed cell, 6 runs (spin-polarised, cell with vacuum): from 11 s (28 atoms, 9 k-points, 4 steps) to 4.3 min (126 atoms, 6 k-points, 8 steps) on 16 vCPUs (AMD EPYC), summing to 8.0 min.", "r²SCAN+U single point, 5 runs (spin-polarised): from 11 s (14 atoms, 4×4×4 k-mesh) to 60 s (28 atoms, 9 k-points, cell with vacuum) on 4 vCPUs (AMD EPYC), summing to 2.3 min.", "r²SCAN+U single point, 7 runs (spin-polarised): from 13 s (14 atoms, 216 k-points) to 2.2 min (126 atoms, 12 k-points, cell with vacuum) on 16 vCPUs (AMD EPYC), summing to 5.8 min.", "r²SCAN+U single point with band energies, 3 runs (spin-polarised, cell with vacuum): from 58 s (42 atoms, 16 k-points, bands at 28 k-points) to 4.4 min (126 atoms, 12 k-points, bands at 14 k-points) on 16 vCPUs (AMD EPYC), summing to 7.3 min.", "r²SCAN+U single point with band energies (14 atoms, 36 k-points, bands at 1 k-point, spin-polarised): 7 s on 4 vCPUs (AMD EPYC).", "HSE06 single point with band energies (14 atoms, 36 k-points, bands at 1 k-point, spin-polarised): 22 s on 16 vCPUs (AMD EPYC).", "HSE06 single point, 2 runs (28 atoms, 9 k-points, spin-polarised, cell with vacuum): 14 min each on 16 vCPUs (AMD EPYC).", "HSE06 single point (84 atoms, 6 k-points, spin-polarised, cell with vacuum): 4.0 h on 32 vCPUs (AMD EPYC).", "Together these used 142 vCPU-hours.", "These runs were for 3 cuts of its faces together."]}}